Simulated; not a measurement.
{"property": "core-level binding energies and their shifts (XPS)", "surface": "Ge(100)-(2×1), with one OH and one H on each dimer, and every OH on the same side of the row", "species": "What this step leaves on the surface.", "step": "First ligand exchange, on Ge(100)-(2×1), with one OH and one H on each dimer, and every OH on the same side of the row: Si₂Cl₆ binds at O–H and loses Cl as HCl", "equation": "O–H* + Si₂Cl₆ → O–Si(SiCl₃)Cl₂* + HCl", "notation": "A star marks what is bound to the surface. SiCl₃ is trichlorosilyl.", "molecules": ["Si₂Cl₆, hexachlorodisilane (HCDS)", "HCl, hydrogen chloride"], "structure_from": "r²SCAN+rVV10 in our DFT code relaxed it, after a search with a learned potential. In that functional the step's energy is -0.65 eV, where a negative one is downhill. That doesn't show that the step occurs, and the product may have lower forms.", "series": ["Core levels after a step on several surfaces: Si₂Cl₆ binds at X–H and loses Cl as HCl, changing the surface", "Core levels after a step on Ge(100)-(2×1), with one OH and one H on each dimer, and every OH on the same side of the row: a precursor of Si binds at O–H and loses Cl as HCl, changing the rest of the precursor"], "slab": "The slab was cut from the bulk crystal, with 7 atomic layers and an H-capped back. The lowest 2 layers and their H are held. The best arrangements from annealing with the learned potential PET-MAD-S were at most 0.01 eV lower in DFT. Here its cell has 56 Ge, 4 O, 23 H, 2 Si and 5 Cl in all, on 1.28 nm², which makes 0.78 of the added species per nm².", "definition": "A binding energy is the energy that takes one electron out of that atom's core shell, with the other electrons relaxed and the nuclei held, as in the main line of an X-ray photoelectron spectrum (XPS). It counts from the clean face's vacuum level, with the substrate's own lines held where they are on the clean face, as spectra are aligned in practice. A measured spectrum counts from the sample's Fermi level, and so lies several eV lower, so it's the distances between the lines here, the substrate's included, that compare with one. A shift is this line less the other, so that a positive one is a higher binding energy. Its initial-state part is the change in the depth of the shell's Kohn–Sham level without a hole, and its final-state part is the rest, which is negative where the hole is better screened. Satellites, multiplets and vibrations are left out.", "method": "Plane-wave PAW DFT in VASP 6.6.1, in r²SCAN, HSE06 and PBEsol, all on that one structure, with a cutoff of 450 eV, real-space projectors, Gaussian smearing of 0.05 eV, a shifted 2×2 mesh, and the Coulomb kernel cut off across the vacuum. The PAW files are Ge_d, O, H, Si_GW and Cl_GW. Each energy is the difference of two self-consistent total energies, with and without the hole (ΔSCF). The hole is spherical and has no spin, and the rest of the core is frozen. The runs have no spin. The electron leaves the slab. Our own classical correction turns the thin slab, with a hole in every cell, into a thick solid with one hole. It treats the hole as a charge in a layered dielectric (after Komsa and Pasquarello, Phys. Rev. Lett. 110, 095505, 2013), whose permittivity is the slab's own answer to a field in r²SCAN. With a hole the bands' fillings are held, with few or no empty bands, so VASP's warnings of too few bands and of their order are expected. The energy is minimised until a step gains under 3 meV, or for at most 16 steps (twice, if those still gain over 30), in PBEsol from the ground state's orbitals, and then in each other functional from the last one's. That aims at the state which grows out of the ground state, though where the hole pulls an empty level down, electrons can drift into it. Ge's 3d shell is in the valence, so a hole in its 3p shell stands in for one in 3d. HSE06 took one point of that mesh, plus r²SCAN's change from there to the whole mesh. Charges are Bader's, from critic2, and count the hole's own. They're only a rough guide to a shift, since a hole makes its atom's basin swell, and the border between two atoms of one element moves easily. So a species' gain of Bader electrons overstates what the hole draws from the slab, most of all where its atom is bonded to the surface. A bond here is a distance within about 0.4 Å of the sum of two covalent radii. For H that is 0.3 Å, so a line's fragment may be named without an H that bridges to the surface.", "scale": "The calculation gives only differences, so each functional is made to match one measured line of each element, which no shift depends on: Si 2p3/2 at 107.1 eV in SiH4 gas (our estimate from the 107.3 eV that Ozaki et al., 2016 give for Si 2p, which we take for the doublet's centre); Cl 2p3/2 at 207.39 eV in HCl gas (as given by Beach, 1985); O 1s at 539.9 eV in H2O gas (as given by Ozaki et al., 2016); Ge 3d5/2 at 36.85 eV in GeH4 gas (our estimate from the unresolved doublet's 36.9 eV in Perry and Jolly, 1973, on a later calibration).", "known_errors": "Our lab check was on bare and ended faces of Si, Ge, diamond and SiC, small organic molecules on Si and Ge, and bare III–V faces. r²SCAN missed 31 measured shifts between two lines of one element in one sample by 0.12 eV on average, or 25% of their mean size (HSE06 by 0.12 eV and PBEsol by 0.14 eV), and by 0.6 at most, and had the right sign in 24 of the 25 of 0.2 eV or more. It missed 6 distances between lines of unlike elements by 0.17 eV on average, or 0.06% (HSE06 by 0.16 eV and PBEsol by 0.24 eV), and by 0.3 at most. In a change of those from one species or surface to another it missed by 0.23 eV, or 25% of the changes' mean size. That met our own marks. It had no case like this one, with such a species on this sort of substrate, so these values' errors may be larger. On the molecules by which we chose the PAW files, r²SCAN's shifts differed on average from those of all-electron PySCF, whose whole core relaxes, by 0.18 eV for Si (7%; 6 molecules; 0.11 eV in the final-state part alone), 0.09 eV for Cl (3%; 7 molecules; 0.03 eV in the final-state part alone), 0.03 eV for O (2%; 8 molecules; 0.05 eV in the final-state part alone) and 0.04 eV for Ge (1%; 5 molecules; 0.10 eV in the final-state part alone). In tests on a few insulators and semiconductors, a line moved by 0.03 eV on average and 0.16 at most with the holes twice as far apart, at the same coverage (21 holes, in PBEsol); by 0.03 eV on average and 0.10 at most with a thicker slab (9 holes, in PBEsol); by 0.01 eV on average and 0.08 at most with a finer k-mesh (15 holes, in PBEsol); by 0.03 eV on average and 0.13 at most with a cutoff of 600 eV and exact projectors (9 holes, in r²SCAN). No shift of a surface species from a free molecule was checked against measurements, and such a one also has the error of the face's vacuum level. The lines are for this coverage, and include the field of the species in the other cells. In three PBEsol tests outside metals, a quarter of the coverage moved a line by 0.14 to 0.37 eV, or 14 to 27% of the species' change to the vacuum level. A line also depends on its structure: bonds 0.02 Å shorter moved one molecule's Hf 4f by 0.22 eV.", "substrate": {"about": "Its own lines are of a hole on one atom near the clean slab's middle, which is only 6 Å under its outermost atoms, moved by their initial-state shifts to the mean of that element's atoms there.", "binding_energy_eV": {"Ge 3d5/2": {"r²SCAN": 33.84, "HSE06": 33.95, "PBEsol": 33.87}}, "standard_deviation_of_those_atoms'_levels_in_r²SCAN_eV": {"Ge": 0.11}, "electronic_permittivity_in_the_slab's_middle_in_r²SCAN": 14.7, "change_of_the_vacuum_level_from_the_clean_face's_in_r²SCAN_eV": 0.27}, "lines": [{"line": "Si 2p3/2", "atom": "Si1", "which_is": "Si in Cl5Si2, bonded to 2 Cl and Si, and to O of the surface", "atoms_like_it_with_itself": 1, "bond_lengths_ang": {"Cl": [2.05, 2.06], "Si": [2.32], "surface O": [1.59]}, "height_over_the_clean_face's_outermost_heavy_atom_ang": 1.1, "binding_energy_eV": {"r²SCAN": 107.26, "HSE06": 107.39, "PBEsol": 107.09}, "shifts": [{"from": "free Si2Cl6's Si bonded to 3 Cl and Si", "eV": {"r²SCAN": -1.92, "HSE06": -1.91, "PBEsol": -1.96}, "initial-state_part_in_r²SCAN_eV": -0.66, "final-state_part_in_r²SCAN_eV": -1.26}], "in_r²SCAN": {"bader_charge_without_and_with_the_hole_e": [2.4, 1.65], "species'_gain_of_bader_electrons_with_the_hole": 0.3, "correction_for_the_hole's_images_already_included_eV": 2.96}}, {"line": "Cl 2p3/2", "atom": "Cl2", "which_is": "Cl in Cl5Si2, bonded to Si", "atoms_like_it_with_itself": 5, "bond_lengths_ang": {"Si": [2.03]}, "height_over_the_clean_face's_outermost_heavy_atom_ang": 4.2, "binding_energy_eV": {"r²SCAN": 205.31, "HSE06": 205.32, "PBEsol": 205.23}, "shifts": [{"from": "free Si2Cl6's Cl bonded to Si", "eV": {"r²SCAN": -1.15, "HSE06": -1.14, "PBEsol": -1.19}, "initial-state_part_in_r²SCAN_eV": -0.2, "final-state_part_in_r²SCAN_eV": -0.95}], "in_r²SCAN": {"bader_charge_without_and_with_the_hole_e": [-0.73, 0.03], "species'_gain_of_bader_electrons_with_the_hole": 0.11, "range_of_the_like_atoms'_initial-state_shifts_from_this_one_eV": [-0.06, 0.09], "correction_for_the_hole's_images_already_included_eV": 3.37}}, {"line": "Si 2p3/2", "atom": "Si3", "which_is": "Si in Cl5Si2, bonded to 3 Cl and Si", "atoms_like_it_with_itself": 1, "bond_lengths_ang": {"Cl": [2.03, 2.03, 2.06], "Si": [2.32]}, "height_over_the_clean_face's_outermost_heavy_atom_ang": 2.7, "binding_energy_eV": {"r²SCAN": 107.88, "HSE06": 108.01, "PBEsol": 107.72}, "shifts": [{"from": "free Si2Cl6's Si bonded to 3 Cl and Si", "eV": {"r²SCAN": -1.3, "HSE06": -1.29, "PBEsol": -1.33}, "initial-state_part_in_r²SCAN_eV": -0.22, "final-state_part_in_r²SCAN_eV": -1.08}], "in_r²SCAN": {"bader_charge_without_and_with_the_hole_e": [2.06, 1.37], "species'_gain_of_bader_electrons_with_the_hole": 0.12, "correction_for_the_hole's_images_already_included_eV": 3.21}}, {"line": "O 1s", "atom": "O4", "which_is": "surface O bonded to Ge, and to Si of the species", "atoms_like_it_with_itself": 1, "bond_lengths_ang": {"Ge": [1.82], "species Si": [1.59]}, "height_over_the_clean_face's_outermost_heavy_atom_ang": 0.0, "binding_energy_eV": {"r²SCAN": 536.08, "HSE06": 536.06, "PBEsol": 536.09}, "in_r²SCAN": {"bader_charge_without_and_with_the_hole_e": [-1.47, -0.87], "correction_for_the_hole's_images_already_included_eV": 2.75}}], "agreement_of_the_functionals": {"shifts_whose_sign_they_agree_on": 3, "shifts_whose_sign_they_disagree_on": 0, "their_mean_span": "0.05 eV, or 3% of the shifts' mean size"}, "clean_face's_top_atoms'_binding_energies_in_r²SCAN_eV": ["O bonded to H and Ge, 0.0 Å deep: 536.06"], "structure": {"about": "In Å, with z along the outward normal. The atoms with lines are numbered, and the rest of the species and the slab's nearest atoms follow.", "cell_ang": [[11.313, 0.0, 0.0], [0.0, 11.313, 0.0], [0.0, 0.0, 26.0]], "atoms": ["Si1 0.00 0.00 0.00", "Cl2 -1.71 0.81 3.10", "Si3 -1.61 -0.54 1.58", "O4 -0.23 -1.03 -1.20", "Cl -3.41 -0.56 0.58", "Cl -1.26 -2.40 2.32", "Cl 1.91 -0.16 0.76", "Cl -0.23 1.95 -0.60", "Ge 0.37 -1.33 -2.89", "H 2.80 1.82 -0.51", "H -3.06 -2.85 -0.88", "H -3.22 2.21 -1.32", "H -5.97 -0.58 -1.33", "H -0.31 5.08 -1.30", "Ge -1.54 -2.25 -4.09", "O 3.14 2.41 -1.20", "Ge 2.15 -3.08 -2.78", "H 2.45 -3.39 -1.31"]}, "run_times": ["the ground state of a slab in VASP, in PBEsol and then r²SCAN, with its answer to a field (90 atoms): 1,266 s on 16 vCPUs (Intel Xeon).", "the ground state of a slab in VASP, in PBEsol and then r²SCAN and then HSE06 (90 atoms): 2,684 s on 16 vCPUs (Intel Xeon).", "a core hole of a slab in VASP, in PBEsol and then r²SCAN, 4 runs (90 atoms): 522 to 716 s each on 16 vCPUs (AMD EPYC, Intel Xeon).", "a core hole of a slab in VASP, in PBEsol and then r²SCAN and then HSE06, 4 runs (90 atoms): 1,939 to 4,139 s each on 16 vCPUs (AMD EPYC, Intel Xeon)."]}